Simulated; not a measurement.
{"formula": "RbAg2Br6", "space_group": "C2/m", "property": "Bader charges", "method": {"name": "r²SCAN+rVV10, with Bader's analysis of the density", "program": "our DFT code", "known_error": "In our tests on over 100 crystals, our DFT code's and VASP's mean charges of an element differed by 0.01 e in the median, and by about 0.3 e at most, in perchlorates, where our DFT code's match a calculation with all the electrons."}, "notes": ["Sites are numbered by element in the order of the structure's list, and are given only where an element's atoms differ by 0.05 e or more.", "A Bader charge is not an oxidation state: in a salt it's usually smaller, and in an alloy it also counts how the atoms share the space.", "Our own script averages the atoms' charges, and gives any maximum of the density on a bond between two like atoms of a non-metal or metalloid to those atoms.", "Electrons between the atoms, as in an electride, count as an atom's unless the density has a maximum there."], "caution": "The crystal's structure or ground state is in some doubt; see the notes after the results.", "values": {"mean_charges_e": {"Rb": 0.84, "Ag": 0.56, "Br": -0.33}, "charges_of_unlike_sites_e": {"Br1": -0.42, "Br2": -0.54, "Br3": -0.02}, "mean_basin_volumes_Å3": {"Rb": 27.8, "Ag": 21.6, "Br": 36.6}}, "structure": {"cell": {"a": 14.651, "b": 5.391, "c": 13.261, "beta": 144.44}, "sites": [["Rb", "2a", 0, 0, 0], ["Ag", "4i", 0.4093, 0, 0.6862], ["Br", "4i", 0.1253, 0, 0.3561], ["Br", "4i", 0.3429, 0, -0.0137], ["Br", "4i", 0.419, 0, 0.3562]], "relaxed_in": "r²SCAN+rVV10", "starting_structure": "a calculated one from the Alexandria database"}, "ground_state": {"method": "r²SCAN+rVV10", "program": "our DFT code", "energy_above_hull_meV_per_atom": 120, "magnetic_order": "none"}, "notes_on_the_results": {"notes": ["The basins leave out 5% of the cell, where the density is under 0.001 electrons per bohr³.", "The remaining notes are on the crystal's structure and ground state.", "The crystal's relaxation moved far from the starting structure.", "By the formula's charges, there are holes on its Ag or its anions, which r²SCAN+rVV10 may spread too far. So the real crystal may have moments or a gap, as most other salts with such holes do in our calculations."]}, "run_times": {"this_property": ["Our DFT code, r²SCAN+rVV10 single point with Bader charges (9 atoms, 300 k-points): 24 s on 16 vCPUs (Intel Xeon)."]}}